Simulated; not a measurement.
{"formula": "Ca2CrH6", "space_group": "Fm-3m", "property": "orbital make-up of the electronic states", "method": {"name": "r²SCAN, with Löwdin's projections of the states", "program": "our DFT code", "known_error": "In our tests on 61 crystals, our DFT code and VASP agreed within 0.05 eV on a centre and 1 point on a share nine times in ten, but another choice of orbitals often changes a share by 10 to 60% of itself, and typically moves a centre by 0.1 eV, or by 0.3 for an early metal's d and 0.7 for a metal's p."}, "notes": ["Our DFT code projects the states on free atoms' orbitals, made orthogonal by Löwdin's method, and our own script averages over energy, so counts and shares are approximate.", "A shell's centre is the mean energy of the middle 80% of its filled states, over all its element's atoms, and its marks are the means around their 10% and 90% points. Its count includes its share of the bonds, so a formally empty shell has one too.", "Energies are from the Fermi level, and states are counted down to −12 eV, or −17 for Cr 3d. A shell may have gaps between its marks, so its centre is a mean and needn't be a level. Weight in a distant band can pull a mark far out, and the centre too.", "Densities of states are of both spins, and are converged to about 5%, except beside narrow peaks and in dips. Those at the Fermi level are averaged over about 0.1 eV, so beside a steep edge they take in its tail.", "The rest of the states lies in shells that aren't named, such as most elements' outer s, or in no orbital, as between the atoms. Most metals' empty p shells aren't projected on, so their neighbours' counts and shares take in part of that weight.", "The empty d shell of Ca is projected on for the shares, and not for the counts.", "The d shell of Ca is wide enough to take in part of the neighbours' states, so its weight at the Fermi level can be too high.", "The remaining notes are on the crystal's structure and ground state.", "r²SCAN can give a metal moments that are too large, or that the real one lacks, and can choose the wrong order.", "r²SCAN puts the magnetic metals Cr, Fe and Co too low in energy beside many of their compounds, so this crystal's energy above the hull may be too high."], "caution": "The crystal's structure or ground state is in some doubt; see the notes after the results.", "values": {"filled_shells": {"Cr 3d": {"electrons_per_atom": 5.4, "centre_eV": -2.62, "lower_mark_eV": -5.0, "upper_mark_eV": -0.5}, "H 1s": {"electrons_per_atom": 1.4, "centre_eV": -4.82, "lower_mark_eV": -6.9, "upper_mark_eV": -3.8}}, "states_at_the_fermi_level_per_eV_per_atom": 0.24, "mean_states_per_eV_per_atom_in_ranges_from_the_fermi_level": {"−1.5 to 0 eV": 0.082, "−0.3 to 0 eV": 0.28, "0 to 0.3 eV": 0.14, "0 to 1.5 eV": 0.2}, "shares_at_the_fermi_level_percent": {"Cr 3d": 80, "Ca 3d": 15, "H 1s": 1, "the rest": 5}, "states_at_the_fermi_level_per_eV_per_atom_of_its_element": {"Ca 3d": 0.16, "Cr 3d": 1.74, "H 1s": 0.004}}, "structure": {"cell": {"a": 7.189}, "sites": [["Ca", "8c", 0.25, 0.25, 0.25], ["Cr", "4a", 0, 0, 0], ["H", "24e", 0.2383, 0, 0]], "relaxed_in": "r²SCAN", "starting_structure": "a calculated one, made by putting other elements into a structure from the Materials Project or the Crystallography Open Database and relaxing it with the learned potential PET-OMat"}, "ground_state": {"method": "r²SCAN", "program": "our DFT code", "energy_above_hull_meV_per_atom": 8, "magnetic_order": "ferromagnetic"}, "notes_on_the_results": {"notes": ["Within 1.5 eV of the Fermi level the density of states, per eV and atom and averaged over about 0.1 eV, is highest (0.47) at +0.65 eV. It stays above half of that from +0.48 to +0.83 eV. Unaveraged, it is under 0.002, as in a gap or a very light band, from about −1.48 to −1.03 eV.", "The remaining notes are on the crystal's structure and ground state.", "A distortion to a lower symmetry strains the crystal by up to 2.0% and shifts atoms by up to 0.04 Å, which is averaged out in the structure that is given."]}, "run_times": {"this_property": ["Our DFT code, r²SCAN single point with density of states, 2 runs (18 atoms, 245 k-points, 1,690-point k-mesh for the density of states, spin-polarised): 28 to 36 s each on 16 vCPUs.", "Of these, the runs added for the analysis of the shells (methods run: r²SCAN) used 7.5 vCPU-minutes.", "Of these, the runs added for the analysis of the Fermi level (methods run: r²SCAN) used 9.6 vCPU-minutes.", "A calculation may also rest on runs that weren't added for it."]}}